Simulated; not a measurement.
{"formula": "RbK2MnS4", "space_group": "I-42m", "property": "relaxed structure and formation energy", "method": {"name": "r²SCAN+rVV10", "program": "dft"}, "notes": ["A learned potential took the relaxation's first steps, and DFT finished it. No distortion of lower symmetry was looked for, except any that an order of spins or orbitals brings, so the crystal may be unstable against one.", "The hull is built from a list of measured and predicted phases of these elements, in the same method. Most of those were relaxed by a learned potential and then loosely by DFT, which in a few left the potential's cell as it was.", "In our tests the cohesive energies of 22 transition metals missed by 0.4 eV per atom on average, and a compound carries its elements' errors in proportion.", "Our list of phases has no other structure of this formula, so none was compared.", "Its gap is called direct or indirect in the zone of the magnetic cell, which is twice as large as the crystal's primitive cell and folds its bands.", "Without a U, the gap in r²SCAN+rVV10 of a compound with moments on an open d shell can be several times too narrow.", "r²SCAN+rVV10 can choose the wrong magnetic order, or give one to a crystal that really has none."], "values": {"formation_energy_eV_per_atom": -1.026, "energy_above_hull_meV_per_atom": 144, "cohesive_energy_eV_per_atom": 3.33, "band_gap_eV": 1.33, "gap_is_direct": true, "least_direct_gap_eV": 1.33, "density_g_per_cm3": 2.36, "volume_Å3_per_atom": 30.49, "magnetic_order": "antiferromagnetic", "kind_of_order_is_decided_in_this_method": true, "net_moment_μB_per_formula_unit": 0.0, "dimensions_of_bonding": 3, "is_polar": false, "nearest_neighbours_Å": {"Mn–S": 2.11, "K–S": 3.03, "Rb–S": 3.4}, "neighbours": {"Rb": "8 S (4 at 3.40 and 4 at 3.89 Å) [distorted RbS₈ triangular dodecahedron]", "K": "4 S at 3.03 Å [KS₄, with angles of 95 and 146°]", "Mn": "4 S at 2.11 Å [MnS₄ tetrahedron]", "S": "1 Mn at 2.11 Å, 2 K at 3.03 Å and 2 Rb at 3.40 and 3.89 Å"}, "lowest_mixture_of_other_formulas": [{"formula": "K2MnS2", "space_group": "Ibam", "share_of_atoms": 0.391, "formation_energy_eV_per_atom": -1.351, "structure_is_from": "the Materials Project"}, {"formula": "K2S3", "space_group": "Cmc2_1", "share_of_atoms": 0.234, "formation_energy_eV_per_atom": -0.972, "structure_is_from": "the Materials Project"}, {"formula": "Rb2S3", "space_group": "Cmc2_1", "share_of_atoms": 0.234, "formation_energy_eV_per_atom": -0.976, "structure_is_from": "the Materials Project"}, {"formula": "Rb2Mn3S4", "space_group": "Ibam", "share_of_atoms": 0.141, "formation_energy_eV_per_atom": -1.315, "structure_is_from": "the Materials Project"}], "energy_above_that_mixture_meV_per_atom": 144}, "structure": {"cell": {"a": 7.735, "c": 8.155}, "sites": [["Rb", "2a", 0, 0, 0], ["K", "4d", 0, 0.5, 0.25], ["Mn", "2b", 0, 0, 0.5], ["S", "8i", 0.1607, 0.1607, 0.3573]], "relaxed_in": "r²SCAN+rVV10", "before_relaxation": {"source": "a calculated one from the Alexandria database", "space_group": "I-42m", "cell": {"a": 7.853, "c": 8.385}, "sites": [["Rb", "2a", 0, 0, 0], ["K", "4d", 0, 0.5, 0.25], ["Mn", "2b", 0, 0, 0.5], ["S", "8i", 0.158, 0.158, 0.358]]}}, "notes_on_the_results": {"notes": ["The formation energy is relative to bcc Rb, bcc K, antiferromagnetic δ-Mn (lower in r²SCAN+rVV10 than its usual form) and orthorhombic S₈."], "on_the_method": {"known_error": "On compounds with a large volume per atom in our tests, it missed measured formation enthalpies by 0.06 eV per atom and volumes by 1.7% on average. Its competing phases and elements may have used any of our builds. Put on one zero, their energies agreed within 0.13 meV per atom in nine of ten, but about one magnetic run in fifty ended in another state."}}, "run_times": {"relaxation_and_ground_state": ["The learned potential PET-OMat, first guess at the structure, which DFT may not use (8 atoms): 6 s on 4 vCPUs (AMD EPYC).", "r²SCAN+rVV10 single point, 7 runs: from 3 s (8 atoms, 3×3×3 k-mesh, light settings) to 13 s (8 atoms, 32 k-points, spin-polarised) on 4 vCPUs, summing to 56 s.", "r²SCAN+rVV10 single point (16 atoms, 96 k-points, spin-polarised): 7 s on 16 vCPUs (AMD EPYC).", "r²SCAN+rVV10 relaxation (8 atoms, 32 k-points, spin-polarised, 5 steps): 12 s on 4 vCPUs (AMD EPYC).", "r²SCAN+rVV10 single point with band energies, 2 runs (16 atoms, 96 k-points, spin-polarised): 12 s (bands at 33 k-points) and 30 s (bands at 24 k-points) on 16 vCPUs.", "Together these used 18 vCPU-minutes."]}}